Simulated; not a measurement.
{"formula": "Li5GaGe2O8", "space_group": "P2_1", "property": "effective masses", "method": {"name": "r²SCAN without spin–orbit coupling or phonons, as the bare bands' conductivity masses, averaged over each edge's carriers at 300 K", "program": "The DFT code and BoltzTraP2 26.3.1", "known_error": "We have no test on bands as narrow as its holes', whose masses depend strongly on the functional, and whose real carriers often hop as small polarons, while in our tests the electrons' masses of 12 semiconductors were 8% off HSE06's."}, "notes": ["A carrier's mass is the harmonic mean over directions.", "The distance to the next band is the least at one k-point, among the states within 0.1 eV of the edge.", "The remaining notes are on the crystal's structure and ground state.", "The gap in r²SCAN is typically 20 to 30% too narrow, by our tests."], "structure": {"cell": {"a": 5.07, "b": 10.696, "c": 6.365, "beta": 90.24}, "sites": [["Li", "2a", 0.0436, 0, 0.4805], ["Li", "2a", 0.0587, 0.2386, 0.2562], ["Li", "2a", 0.0675, 0.2437, 0.7472], ["Li", "2a", 0.4309, 0.9066, 0.2374], ["Li", "2a", 0.4332, 0.1605, 0.9988], ["Ga", "2a", 0.4323, 0.9119, 0.7427], ["Ge", "2a", 0.0555, 0.4937, 0.9973], ["Ge", "2a", 0.4207, 0.6665, 0.4839], ["O", "2a", 0.0455, 0.9131, 0.2227], ["O", "2a", 0.045, 0.1468, 0.0025], ["O", "2a", 0.0658, 0.9147, 0.7714], ["O", "2a", 0.0812, 0.6641, 0.5002], ["O", "2a", 0.411, 0.4842, 0.0248], ["O", "2a", 0.4545, 0.2402, 0.7338], ["O", "2a", 0.4637, 0.0077, 0.5003], ["O", "2a", 0.4581, 0.2477, 0.2845]], "relaxed_in": "r²SCAN", "starting_structure": "a calculated one from the Materials Project"}, "values": {"electron_mass_mₑ": 0.48, "electron_masses_by_direction_mₑ": {"along b": 0.46, "at 14° from the normal to the bc plane": 0.47, "at 14° from c": 0.52}, "electron_density_of_states_mass_mₑ": 0.48, "effective_density_of_conduction_states_at_300_K_per_cm3": 8.3e+18, "conduction_bottom_at": "Γ", "distance_to_the_next_conduction_band_eV": 1.21, "hole_mass_mₑ": 12, "hole_masses_by_direction_mₑ": {"at 4° from the normal to the ab plane": 10, "along b": 11, "at 4° from a": 15}, "hole_density_of_states_mass_mₑ": 11, "effective_density_of_valence_states_at_300_K_per_cm3": 9.5e+20, "valence_top_at": "Γ", "distance_to_the_next_valence_band_eV": 0.0}, "ground_state": {"method": "r²SCAN", "program": "dft", "energy_above_hull_meV_per_atom": 20, "magnetic_order": "none"}, "run_times": {"this_property": ["r²SCAN single point with band energies, 6 runs (32 atoms, 36 k-points): from 19 s (bands at 52 k-points) to 2.4 min (bands at 320 k-points) on 16 vCPUs (Intel Xeon), summing to 7.3 min.", "BoltzTraP2, band interpolation and Boltzmann transport (32 atoms, 9 bands, 595 irreducible k-points): 24 s on 4 vCPUs (Intel Xeon).", "Together these used 2.0 vCPU-hours."]}}